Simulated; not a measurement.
{"formula": "SrV2O6", "space_group": "C2/c", "property": "surface energy and band edges", "of": {"face": "(1 1 0)", "termination": "O, with VO at 1.44 Å beneath it as cut"}, "method": {"name": "r²SCAN on a slab", "program": "dft"}, "notes": ["The cut isn't flat, but goes round some atoms.", "The cut breaks 4.6 Sr–O (2.44 Å) bonds per nm², for the two new faces together.", "The slab is bare and stoichiometric. A learned potential (PET-OMat) chose its cut and starting positions, from which r²SCAN relaxed it.", "The remaining notes are on the crystal's structure and ground state.", "In our tests on thirteen oxides of pentavalent V, the gap in r²SCAN was from 13% narrower than the measured one to 30% wider, and more often wider."], "caution": "Some of these results are doubtful; see the notes after them.", "structure": {"cell": {"a": 10.845, "b": 10.483, "c": 5.916, "beta": 109.01}, "sites": [["Sr", "4e", 0, 0.1231, 0.25], ["V", "8f", 0.2013, 0.4263, 0.2308], ["O", "8f", 0.1366, 0.0597, 0.6651], ["O", "8f", 0.1408, 0.4942, 0.45], ["O", "8f", 0.1598, 0.2757, 0.2019]], "relaxed_in": "r²SCAN", "starting_structure": "a calculated one from the Alexandria database", "slab": {"atoms": 36, "thickness_A": 14.7, "surface_cell": {"a": 5.92, "b": 7.54, "gamma": 76.5}}}, "values": {"surface_energy_J_per_m2": null, "ionisation_energy_eV": null, "electron_affinity_eV": null}, "ground_state": {"method": "r²SCAN", "program": "dft", "energy_above_hull_meV_per_atom": 22, "magnetic_order": "none"}, "notes_on_the_results": {"notes": ["More than 3.5 Å below the face, neighbouring atoms move 0.7 Å against each other as the slab relaxes, so it may no longer be a piece of this crystal. So its figures are unreliable, and none is given as a value.", "The remaining notes are on the crystal's structure and ground state.", "The crystal lies 22 meV per atom above another structure of this formula, a measured one (COD 1540209) in space group Pnma."], "on_the_method": {"known_error": "None applies, since it gives no value."}}, "run_times": {"this_property": ["The learned potential PET-OMat, first guess at the structure, which DFT may not use (18 atoms): 17 s on 4 vCPUs (AMD EPYC).", "The learned potential PET-OMat, screening and relaxations of candidate slabs, 3 runs (at most 128 atoms): from 3.3 min (1 face) to 12 min (14 faces) on 16 vCPUs (AMD EPYC), summing to 21 min.", "r²SCAN relaxation in a fixed cell, 5 runs (cell with vacuum): from 22 s (54 atoms, 6 k-points, 7 steps) to 87 s (108 atoms, 3 k-points, 11 steps) on 16 vCPUs, summing to 4.4 min.", "r²SCAN single point, 5 runs (cell with vacuum): from 17 s (36 atoms, 12 k-points) to 79 s (108 atoms, 8 k-points) on 16 vCPUs (AMD EPYC), summing to 3.1 min.", "r²SCAN single point, 4 runs: from 18 s (18 atoms, 40 k-points) to 31 s (36 atoms, 6 k-points, cell with vacuum) on 4 vCPUs (AMD EPYC), summing to 96 s.", "r²SCAN single point with band energies, 2 runs (8 k-points, cell with vacuum): 37 s (54 atoms, bands at 18 k-points) and 2.9 min (108 atoms, bands at 22 k-points) on 16 vCPUs (AMD EPYC).", "r²SCAN single point with band energies, 2 runs (18 atoms, bands at 1 k-point): 8 s (18 k-points) and 9 s (24 k-points) on 4 vCPUs (AMD EPYC).", "HSE06 single point with band energies (18 atoms, 18 k-points, bands at 3 k-points): 18 s on 16 vCPUs (AMD EPYC).", "HSE06 single point (36 atoms, 6 k-points, cell with vacuum): 67 s on 16 vCPUs (AMD EPYC).", "Together these used 9.0 vCPU-hours.", "These runs were for 3 cuts of its faces together."]}}